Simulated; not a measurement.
{"material": "Cd₀.₅₆₂₅Mg₀.₄₃₇₅S₀.₅Se₀.₅/InP on InP(110)", "family": "junctions between semiconductors of different families", "design": {"substrate": "InP", "face": "110", "first": "Cd0.5625Mg0.4375S0.5Se0.5", "second": "InP"}, "junction": "Cd₀.₅₆₂₅Mg₀.₄₃₇₅S₀.₅Se₀.₅/InP on InP(110)", "substrate": "InP", "face": "110", "method": "VASP. Each layer is strained to the substrate's lattice and relaxed in r²SCAN+rVV10. Its band edges are HSE06's, plus the shift that spin–orbit coupling gives the valence edge in r²SCAN. A superlattice of the two, relaxed in r²SCAN, lines them up. An alloy's conduction edge is the centre of its lowest unfolded valley. Its valence edge comes from the centre of its cell's three top levels, split again by the standard three-band formula, with its parents' calculated splitting under this strain and the cell's own strength of spin–orbit coupling.", "check_against_measurements": {"summary": "Against 14 measured junctions between families, the barrier for holes missed by 0.38 eV on average and by up to 0.75. Ten have germanium or its tin alloy as one side, six of them from one laboratory, and all ten steps came out too large in size. Only two join a III–V to a II–VI, and both came out about 0.2 eV too small. The other two, with silicon and copper chloride, came out 0.6 eV too small, and silicon-rich layers were left out of these rules after that was seen. Ten were measured on (001), where the offset depends on the interface's make-up, and all were calculated on (110). Barriers for electrons missed by 0.34 on average, their changes were no better than predicting none, and the gaps weren't scored.", "properties": {"barrier for holes": {"bar": "missed, with values 0.38 eV off on average against a bar of 0.34, though its error in a change is 0.17 where predicting no change has 0.49", "least_change_taken_as_resolved": "0.65 eV"}}, "failed": {"barrier for electrons": "an error in a change of 0.34 eV, against a bar of 0.17 and 0.33 for predicting no change"}}, "limits": "The atoms are at rest and the interfaces abrupt. Each layer is taken as coherent and uniform, whether or not it could be grown so. This method's gaps are mostly too small, by up to about 0.3 eV in cubic III–V compounds, 0.5 in cubic II–VI ones and 0.9 in ZnO, so it can close a narrow gap that is really open. Real interfaces between families mix and dope each other, which is left out. Against the centre of the top levels in cells of 256 atoms, in r²SCAN without spin–orbit coupling, an alloy's valence edge was mostly within 0.04 eV, but up to 0.12 too low in alloys of very unlike anions, whose highest, partly localised level lay up to 0.18 above it. The small cell also mixes the valleys, so the conduction edge can lie 0.3 eV above the cell's lowest level, and is then uncertain by about 0.1.", "definition": "A barrier is the step in energy that a carrier meets in passing from the first layer into the second, as the mean of the superlattice's two interfaces. For electrons it is the second layer's conduction edge less the first's, and for holes the first layer's valence edge less the second's.", "barriers_eV": {"HSE06": {"electrons": -0.122, "holes": -1.071}, "HSE06 with spin–orbit coupling": {"electrons": -0.122, "holes": -1.024}}, "alignment_as_calculated": "of type I, with both carriers in the second layer, though its smaller barrier is near enough to zero for the method's error to change the type", "first_layer": {"material": "Cd0.5625Mg0.4375S0.5Se0.5", "cell": "one special quasirandom structure of 32 atoms", "unstrained_a_by_Vegards_law_A": 5.902, "mean_strain_in_plane_percent": -0.29, "strain_along_growth_axis_percent": 0.21, "mean_tensile_stress_in_plane_GPa": -0.2, "mean_bond_lengths_A": {"Cd–S": 2.546, "Cd–Se": 2.638, "Mg–S": 2.455, "Mg–Se": 2.558}, "band_gap_eV": {"HSE06": 2.604, "HSE06 with spin–orbit coupling": 2.53}, "HSE06_valleys_above_conduction_edge_eV": {"Γ": [0.0], "X": [1.66, 1.66, 1.62], "L": [1.71, 1.74, 1.67, 1.67], "Δ": [1.8, 1.8, 1.77]}, "splitting_of_top_two_valence_bands_from_its_parents_under_this_strain_eV": 0.017, "small_cells_own_highest_level_above_the_valence_edge_eV": 0.051, "structure_before_relaxing": {"cell_A": [[8.323, 0.0, 0.0], [0.0, 11.77, 0.0], [0.0, 0.0, 8.361]], "symbols": ["Cd", "S", "Cd", "Se", "Mg", "S", "Mg", "Se", "Cd", "S", "Mg", "Se", "Cd", "Se", "Mg", "S", "Cd", "S", "Cd", "Se", "Mg", "Se", "Cd", "S", "Cd", "Se", "Cd", "S", "Mg", "Se", "Mg", "S"], "positions_A": [[0.0, 0.0, 1.045], [0.0, 1.471, 3.135], [2.081, 2.942, 3.135], [2.081, 4.414, 1.045], [0.0, 0.0, 5.226], [0.0, 1.471, 7.316], [2.081, 2.942, 7.316], [2.081, 4.414, 5.226], [0.0, 5.885, 1.045], [0.0, 7.356, 3.135], [2.081, 8.828, 3.135], [2.081, 10.299, 1.045], [0.0, 5.885, 5.226], [0.0, 7.356, 7.316], [2.081, 8.828, 7.316], [2.081, 10.299, 5.226], [4.161, 0.0, 1.045], [4.161, 1.471, 3.135], [6.242, 2.942, 3.135], [6.242, 4.414, 1.045], [4.161, 0.0, 5.226], [4.161, 1.471, 7.316], [6.242, 2.942, 7.316], [6.242, 4.414, 5.226], [4.161, 5.885, 1.045], [4.161, 7.356, 3.135], [6.242, 8.828, 3.135], [6.242, 10.299, 1.045], [4.161, 5.885, 5.226], [4.161, 7.356, 7.316], [6.242, 8.828, 7.316], [6.242, 10.299, 5.226]]}, "structure_after_relaxing": {"cell_A": [[8.323, 0.0, 0.0], [0.0, 11.77, 0.0], [0.0, 0.0, 8.364]], "symbols": ["Cd", "S", "Cd", "Se", "Mg", "S", "Mg", "Se", "Cd", "S", "Mg", "Se", "Cd", "Se", "Mg", "S", "Cd", "S", "Cd", "Se", "Mg", "Se", "Cd", "S", "Cd", "Se", "Cd", "S", "Mg", "Se", "Mg", "S"], "positions_A": [[-0.038, 0.055, 1.029], [-0.022, 1.365, 3.216], [2.085, 2.8, 3.168], [2.06, 4.306, 1.006], [0.001, -0.029, 5.232], [0.03, 1.412, 7.229], [2.009, 2.836, 7.282], [2.118, 4.392, 5.269], [0.027, 5.988, 1.102], [0.045, 7.446, 3.178], [2.019, 8.877, 3.244], [2.061, 10.225, 1.069], [-0.043, 5.904, 5.197], [-0.011, 7.498, 7.301], [2.096, 8.936, 7.222], [2.053, 10.347, 5.21], [4.204, -0.013, 1.086], [4.181, 1.351, 3.22], [6.235, 2.854, 3.227], [6.262, 4.375, 1.073], [4.155, -0.127, 5.162], [4.122, 1.4, 7.229], [6.289, 2.911, 7.246], [6.207, 4.441, 5.214], [4.137, 5.937, 1.017], [4.119, 7.406, 3.209], [6.291, 8.912, 3.164], [6.264, 10.282, 1.011], [4.221, 5.855, 5.233], [4.187, 7.462, 7.227], [6.243, 8.992, 7.294], [6.265, 10.384, 5.266]]}}, "second_layer": {"material": "InP", "cell": "four atoms", "unstrained_a_by_Vegards_law_A": 5.885, "mean_strain_in_plane_percent": 0.0, "strain_along_growth_axis_percent": -0.0, "mean_tensile_stress_in_plane_GPa": -0.0, "mean_bond_lengths_A": {"In–P": 2.548}, "band_gap_eV": {"HSE06": 1.411, "HSE06 with spin–orbit coupling": 1.384}, "HSE06_valleys_above_conduction_edge_eV": {"Γ": [0.0], "L": [0.81, 0.81, 0.81, 0.81], "X": [0.97, 0.97, 0.97], "Δ": [1.04, 1.04, 1.04]}, "r2SCAN_splitting_of_top_two_valence_bands_eV": 0.0, "structure_before_relaxing": {"cell_A": [[4.161, 0.0, 0.0], [0.0, 5.885, 0.0], [0.0, 0.0, 4.161]], "symbols": ["In", "P", "In", "P"], "positions_A": [[0.0, 0.0, 1.04], [0.0, 1.471, 3.121], [2.081, 2.942, 3.121], [2.081, 4.414, 1.04]]}, "structure_after_relaxing": {"cell_A": [[4.161, 0.0, 0.0], [0.0, 5.885, 0.0], [0.0, 0.0, 4.161]], "symbols": ["In", "P", "In", "P"], "positions_A": [[0.0, 0.0, 1.04], [0.0, 1.471, 3.121], [2.081, 2.942, 3.121], [2.081, 4.414, 1.04]]}}, "superlattice_before_relaxing": {"cell_A": [[8.323, 0.0, 0.0], [0.0, 11.77, 0.0], [0.0, 0.0, 33.374]], "symbols": ["Cd", "S", "Cd", "Se", "Mg", "S", "Mg", "Se", "Cd", "S", "Mg", "Se", "Cd", "Se", "Mg", "S", "Cd", "S", "Cd", "Se", "Mg", "Se", "Cd", "S", "Cd", "Se", "Cd", "S", "Mg", "Se", "Mg", "S", "Cd", "S", "Cd", "Se", "Mg", "S", "Mg", "Se", "Cd", "S", "Mg", "Se", "Cd", "Se", "Mg", "S", "Cd", "S", "Cd", "Se", "Mg", "Se", "Cd", "S", "Cd", "Se", "Cd", "S", "Mg", "Se", "Mg", "S", "In", "P", "In", "P", "In", "P", "In", "P", "In", "P", "In", "P", "In", "P", "In", "P", "In", "P", "In", "P", "In", "P", "In", "P", "In", "P", "In", "P", "In", "P", "In", "P", "In", "P", "In", "P", "In", "P", "In", "P", "In", "P", "In", "P", "In", "P", "In", "P", "In", "P", "In", "P", "In", "P", "In", "P", "In", "P", "In", "P", "In", "P", "In", "P"], "positions_A": [[8.285, 0.055, 1.029], [8.301, 1.365, 3.216], [2.085, 2.8, 3.168], [2.06, 4.306, 1.006], [0.001, 11.741, 5.232], [0.03, 1.412, 7.229], [2.009, 2.836, 7.282], [2.118, 4.392, 5.269], [0.027, 5.988, 1.102], [0.045, 7.446, 3.178], [2.019, 8.877, 3.244], [2.061, 10.225, 1.069], [8.28, 5.904, 5.197], [8.312, 7.498, 7.301], [2.096, 8.936, 7.222], [2.053, 10.347, 5.21], [4.204, 11.757, 1.086], [4.181, 1.351, 3.22], [6.235, 2.854, 3.227], [6.262, 4.375, 1.073], [4.155, 11.643, 5.162], [4.122, 1.4, 7.229], [6.289, 2.911, 7.246], [6.207, 4.441, 5.214], [4.137, 5.937, 1.017], [4.119, 7.406, 3.209], [6.291, 8.912, 3.164], [6.264, 10.282, 1.011], [4.221, 5.855, 5.233], [4.187, 7.462, 7.227], [6.243, 8.992, 7.294], [6.265, 10.384, 5.266], [8.285, 0.055, 9.393], [8.301, 1.365, 11.58], [2.085, 2.8, 11.532], [2.06, 4.306, 9.371], [0.001, 11.741, 13.596], [0.03, 1.412, 15.593], [2.009, 2.836, 15.647], [2.118, 4.392, 13.633], [0.027, 5.988, 9.466], [0.045, 7.446, 11.542], [2.019, 8.877, 11.608], [2.061, 10.225, 9.433], [8.28, 5.904, 13.561], [8.312, 7.498, 15.665], [2.096, 8.936, 15.586], [2.053, 10.347, 13.575], [4.204, 11.757, 9.45], [4.181, 1.351, 11.584], [6.235, 2.854, 11.592], [6.262, 4.375, 9.437], [4.155, 11.643, 13.527], [4.122, 1.4, 15.593], [6.289, 2.911, 15.61], [6.207, 4.441, 13.578], [4.137, 5.937, 9.381], [4.119, 7.406, 11.573], [6.291, 8.912, 11.528], [6.264, 10.282, 9.375], [4.221, 5.855, 13.597], [4.187, 7.462, 15.591], [6.243, 8.992, 15.659], [6.265, 10.384, 13.63], [0.0, 0.0, 17.769], [0.0, 1.471, 19.85], [2.081, 2.942, 19.85], [2.081, 4.414, 17.769], [0.0, 0.0, 21.93], [0.0, 1.471, 24.011], [2.081, 2.942, 24.011], [2.081, 4.414, 21.93], [0.0, 0.0, 26.092], [0.0, 1.471, 28.172], [2.081, 2.942, 28.172], [2.081, 4.414, 26.092], [0.0, 0.0, 30.253], [0.0, 1.471, 32.334], [2.081, 2.942, 32.334], [2.081, 4.414, 30.253], [0.0, 5.885, 17.769], [0.0, 7.356, 19.85], [2.081, 8.828, 19.85], [2.081, 10.299, 17.769], [0.0, 5.885, 21.93], [0.0, 7.356, 24.011], [2.081, 8.828, 24.011], [2.081, 10.299, 21.93], [0.0, 5.885, 26.092], [0.0, 7.356, 28.172], [2.081, 8.828, 28.172], [2.081, 10.299, 26.092], [0.0, 5.885, 30.253], [0.0, 7.356, 32.334], [2.081, 8.828, 32.334], [2.081, 10.299, 30.253], [4.161, 0.0, 17.769], [4.161, 1.471, 19.85], [6.242, 2.942, 19.85], [6.242, 4.414, 17.769], [4.161, 0.0, 21.93], [4.161, 1.471, 24.011], [6.242, 2.942, 24.011], [6.242, 4.414, 21.93], [4.161, 0.0, 26.092], [4.161, 1.471, 28.172], [6.242, 2.942, 28.172], [6.242, 4.414, 26.092], [4.161, 0.0, 30.253], [4.161, 1.471, 32.334], [6.242, 2.942, 32.334], [6.242, 4.414, 30.253], [4.161, 5.885, 17.769], [4.161, 7.356, 19.85], [6.242, 8.828, 19.85], [6.242, 10.299, 17.769], [4.161, 5.885, 21.93], [4.161, 7.356, 24.011], [6.242, 8.828, 24.011], [6.242, 10.299, 21.93], [4.161, 5.885, 26.092], [4.161, 7.356, 28.172], [6.242, 8.828, 28.172], [6.242, 10.299, 26.092], [4.161, 5.885, 30.253], [4.161, 7.356, 32.334], [6.242, 8.828, 32.334], [6.242, 10.299, 30.253]]}, "superlattice_after_relaxing": {"cell_A": [[8.323, 0.0, 0.0], [0.0, 11.77, 0.0], [0.0, 0.0, 33.374]], "symbols": ["Cd", "S", "Cd", "Se", "Mg", "S", "Mg", "Se", "Cd", "S", "Mg", "Se", "Cd", "Se", "Mg", "S", "Cd", "S", "Cd", "Se", "Mg", "Se", "Cd", "S", "Cd", "Se", "Cd", "S", "Mg", "Se", "Mg", "S", "Cd", "S", "Cd", "Se", "Mg", "S", "Mg", "Se", "Cd", "S", "Mg", "Se", "Cd", "Se", "Mg", "S", "Cd", "S", "Cd", "Se", "Mg", "Se", "Cd", "S", "Cd", "Se", "Cd", "S", "Mg", "Se", "Mg", "S", "In", "P", "In", "P", "In", "P", "In", "P", "In", "P", "In", "P", "In", "P", "In", "P", "In", "P", "In", "P", "In", "P", "In", "P", "In", "P", "In", "P", "In", "P", "In", "P", "In", "P", "In", "P", "In", "P", "In", "P", "In", "P", "In", "P", "In", "P", "In", "P", "In", "P", "In", "P", "In", "P", "In", "P", "In", "P", "In", "P", "In", "P", "In", "P"], "positions_A": [[8.277, 0.049, 1.019], [8.301, 1.268, 3.276], [2.087, 2.69, 3.213], [2.07, 4.307, 1.108], [0.008, 11.653, 5.284], [0.037, 1.346, 7.259], [2.005, 2.778, 7.313], [2.121, 4.318, 5.291], [0.011, 6.001, 1.042], [0.042, 7.381, 3.189], [2.024, 8.785, 3.285], [2.074, 10.201, 1.135], [8.285, 5.834, 5.203], [8.306, 7.43, 7.309], [2.094, 8.85, 7.239], [2.06, 10.268, 5.239], [4.21, 11.792, 1.001], [4.185, 1.254, 3.24], [6.238, 2.756, 3.254], [6.256, 4.328, 1.113], [4.154, 11.58, 5.197], [4.115, 1.344, 7.25], [6.292, 2.844, 7.259], [6.212, 4.367, 5.222], [4.155, 5.957, 1.0], [4.122, 7.33, 3.262], [6.284, 8.842, 3.211], [6.252, 10.227, 1.051], [4.226, 5.768, 5.269], [4.184, 7.383, 7.253], [6.233, 8.912, 7.313], [6.261, 10.321, 5.306], [8.29, -0.02, 9.416], [8.303, 1.283, 11.611], [2.082, 2.724, 11.542], [2.057, 4.246, 9.393], [0.006, 11.672, 13.629], [0.032, 1.372, 15.626], [2.002, 2.84, 15.715], [2.118, 4.314, 13.641], [0.024, 5.928, 9.476], [0.044, 7.389, 11.557], [2.022, 8.804, 11.618], [2.064, 10.144, 9.444], [8.282, 5.821, 13.55], [8.317, 7.417, 15.677], [2.096, 8.896, 15.607], [2.058, 10.279, 13.579], [4.197, 11.689, 9.464], [4.18, 1.279, 11.605], [6.24, 2.777, 11.601], [6.264, 4.308, 9.453], [4.152, 11.595, 13.555], [4.123, 1.388, 15.607], [6.298, 2.946, 15.725], [6.212, 4.36, 13.586], [4.139, 5.871, 9.413], [4.119, 7.337, 11.613], [6.286, 8.853, 11.526], [6.26, 10.216, 9.377], [4.225, 5.754, 13.607], [4.169, 7.361, 15.618], [6.228, 8.908, 15.623], [6.26, 10.326, 13.626], [0.004, -0.018, 17.809], [0.004, 1.552, 19.81], [2.078, 3.038, 19.817], [2.071, 4.409, 17.683], [-0.001, 0.071, 21.893], [-0.001, 1.542, 23.98], [2.08, 3.014, 23.99], [2.081, 4.489, 21.914], [-0.0, 0.078, 26.068], [0.001, 1.548, 28.152], [2.08, 3.024, 28.155], [2.08, 4.49, 26.071], [-0.002, 0.078, 30.238], [-0.006, 1.502, 32.335], [2.079, 2.921, 32.232], [2.082, 4.499, 30.241], [0.02, 5.874, 17.861], [0.002, 7.44, 19.851], [2.079, 8.916, 19.797], [2.08, 10.314, 17.682], [-0.001, 5.96, 21.925], [-0.001, 7.437, 23.999], [2.08, 8.907, 23.984], [2.082, 10.37, 21.898], [-0.0, 5.963, 26.077], [0.001, 7.429, 28.16], [2.08, 8.904, 28.154], [2.08, 10.375, 26.072], [-0.002, 5.968, 30.25], [-0.006, 7.412, 32.333], [2.079, 8.827, 32.24], [2.082, 10.384, 30.235], [4.158, -0.032, 17.859], [4.157, 1.558, 19.837], [6.244, 3.02, 19.826], [6.251, 4.461, 17.739], [4.162, 0.075, 21.911], [4.162, 1.544, 23.994], [6.242, 3.016, 23.991], [6.241, 4.488, 21.914], [4.161, 0.075, 26.076], [4.16, 1.549, 28.155], [6.242, 3.019, 28.151], [6.242, 4.49, 26.072], [4.164, 0.083, 30.241], [4.168, 1.505, 32.338], [6.245, 2.937, 32.23], [6.241, 4.498, 30.232], [4.14, 5.857, 17.832], [4.158, 7.434, 19.822], [6.243, 8.912, 19.793], [6.243, 10.328, 17.689], [4.161, 5.964, 21.908], [4.162, 7.436, 23.988], [6.242, 8.909, 23.988], [6.24, 10.367, 21.897], [4.161, 5.961, 26.067], [4.16, 7.43, 28.148], [6.242, 8.9, 28.16], [6.242, 10.374, 26.078], [4.164, 5.973, 30.241], [4.168, 7.416, 32.325], [6.245, 8.853, 32.272], [6.241, 10.382, 30.242]]}, "run_times": ["r²SCAN+rVV10 relaxation of a strained layer in VASP, 2 runs (4 to 32 atoms): 53 to 2,687 s each on 16 vCPUs (AMD EPYC, Intel Xeon).", "r²SCAN and HSE06 levels of a strained layer in VASP, 2 runs (4 to 32 atoms): 90 to 1,239 s each on 16 vCPUs (AMD EPYC, Intel Xeon).", "r²SCAN levels of a strained layer, without and with spin–orbit coupling, in VASP, 2 runs (4 to 32 atoms): 52 to 454 s each on 16 vCPUs (AMD EPYC, Intel Xeon).", "r²SCAN relaxation of the superlattice in VASP, 2 runs (128 atoms): 2,867 to 4,427 s each on 60 vCPUs (AMD EPYC, Intel Xeon)."]}